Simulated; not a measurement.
{"formula": "TiFeRhSn", "space_group": "F-43m", "property": "magnetic moments under pressure", "method": {"name": "r²SCAN, from cells of slightly less and more volume with the shape and atoms relaxed, at 0 K", "program": "dft", "known_error": "In our tests of r²SCAN on three strongly magnetic metals, the net moment's fall with pressure was within 12% of the measured one in two of them, but three times too small in YFe₂, and in 29 crystals whose d ln m/d ln V was 1 or more, another meta-GGA found no magnetic order in half, and typically differed by a factor of two in the rest."}, "notes": ["The values leave out spin–orbit coupling.", "The remaining notes are on the crystal's structure and ground state.", "r²SCAN puts the magnetic metals Cr, Fe and Co too low in energy beside many of their compounds, so one that has been made can seem unstable, most of all where that element is among its competing phases. r²SCAN puts grey tin, the reference for Sn, about 0.1 eV per atom too far below white tin, the metal (against the real difference in Mehl et al., arXiv:2010.07168). So a metal's formation energy can be about 0.1 eV too high for each Sn atom, as our fit to measured intermetallics also finds, with a wide scatter. That changes its energy above the hull only where elemental Sn is a competing phase.", "r²SCAN can give a metal moments that are too large, or that the real one lacks, and can choose the wrong order."], "caution": "The crystal's structure or ground state is in some doubt; see the notes after the results.", "structure": {"cell": {"a": 6.221}, "sites": [["Ti", "4a", 0, 0, 0], ["Fe", "4c", 0.25, 0.25, 0.25], ["Rh", "4d", 0.75, 0.75, 0.75], ["Sn", "4b", 0.5, 0.5, 0.5]], "relaxed_in": "r²SCAN", "starting_structure": "a calculated one from the Open Quantum Materials Database"}, "values": {"log_moment_slope_with_log_volume": 1.69, "hydrostatic_bulk_modulus_GPa": 168}, "ground_state": {"method": "r²SCAN", "program": "dft", "energy_above_hull_meV_per_atom": 45, "magnetic_order": "antiferromagnetic"}, "notes_on_the_results": {"notes": ["With 2% less and more volume (steps of 0.02 in ln V), and the shape and atoms relaxed, in the same magnetic order, the pressure changes by +3.53 and −3.20 GPa, which is a bulk modulus of 168 GPa.", "The integral of the spin density's size, which is 0.71 μB per atom, changes by −3.38% when squeezed and by +3.36% when stretched, so d ln m/d ln V is 1.69.", "The remaining notes are on the crystal's structure and ground state.", "In its magnetic order, a distortion strains the crystal by up to 0.4%, which is averaged out in the structure that is given."]}, "run_times": {"this_property": ["r²SCAN relaxation in a fixed cell, 5 runs (8 atoms, 720 k-points, spin-polarised, 1 step): 21 to 25 s each on 16 vCPUs (AMD EPYC), summing to 1.9 min."]}}